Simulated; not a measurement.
{"formula": "Ti5Pt2C3", "space_group": "R-3m", "property": "Bader charges", "method": {"name": "r²SCAN, with Bader's analysis of the density", "program": "our DFT code", "known_error": "In our tests on over 100 crystals, our DFT code's and VASP's mean charges of an element differed by 0.01 e in the median, and by about 0.3 e at most, in perchlorates, where our DFT code's match a calculation with all the electrons."}, "notes": ["Sites are numbered by element in the order of the structure's list, and are given only where an element's atoms differ by 0.05 e or more.", "A Bader charge is not an oxidation state: in a salt it's usually smaller, and in an alloy it also counts how the atoms share the space.", "Our own script averages the atoms' charges, and gives any maximum of the density on a bond between two like atoms of a non-metal or metalloid to those atoms.", "Electrons between the atoms, as in an electride, count as an atom's unless the density has a maximum there.", "The values leave out spin–orbit coupling."], "structure": {"cell": {"a": 3.027, "c": 47.284}, "sites": [["Ti", "3a", 0, 0, 0], ["Ti", "6c", 0, 0, 0.1921], ["Ti", "6c", 0, 0, 0.282], ["Pt", "6c", 0, 0, 0.0965], ["C", "3b", 0, 0, 0.5], ["C", "6c", 0, 0, 0.3608]], "relaxed_in": "r²SCAN", "starting_structure": "a calculated one, made by putting other elements into a structure from the Materials Project or the Crystallography Open Database and relaxing it with the learned potential PET-OMat"}, "values": {"mean_charges_e": {"Ti": 1.65, "Pt": -1.22, "C": -1.93}, "charges_of_unlike_sites_e": {"Ti1": 1.74, "Ti2": 1.61, "Ti3": 1.64, "C1": -1.98, "C2": -1.91}, "mean_basin_volumes_Å3": {"Ti": 8.6, "Pt": 22.2, "C": 12.5}}, "ground_state": {"method": "r²SCAN", "program": "our DFT code", "energy_above_hull_meV_per_atom": 59, "magnetic_order": "none"}, "run_times": {"this_property": ["Our DFT code, r²SCAN single point with Bader charges (10 atoms, 1,024 k-points): 27 s on 4 vCPUs (AMD EPYC)."]}}